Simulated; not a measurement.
{"formula": "Ta2FeB2", "space_group": "Immm", "property": "optical response and colour of a metal", "method": {"name": "r²SCAN", "program": "dft", "known_error": "In our tests on 21 metals, its reflectance near 633 nm missed the measured one by 4 percentage points in the median, but by 19 to 28 in copper, TiN and AuAl₂, and in an earlier test by 38 in VN."}, "notes": ["The spectrum is that of independent particles, without local fields or spin–orbit coupling. The free electrons' damping isn't calculated, but taken as 0.1 eV. The transitions between bands are smeared by 0.1 eV, and their lifetimes, which would smooth peaks and dips, are left out.", "A reflectance is a flat surface's at normal incidence, and the colour is that of its mirror reflection in daylight. They and ε are means over polarisations. The film is free-standing and has that mean ε, and the sunlight is AM1.5G. The sphere is far smaller than the wavelength, and a value for a range is a mean over photon energy.", "These are the figures of the magnetic order that is given, and can change much with that order. The plasma energy and colour can be far off if the moments are false.", "The lowest plasmon is taken as the first energy at which ε₁ rises through zero with an ε₂ under 2, or under 5 if that zero is sharp. The strongest peak of energy loss can lie far higher. Over 8 eV ε₁ often grazes zero, so the plasmon can be many eV wide, and another zero could have counted. Its energy hasn't been tested against measurement.", "The remaining notes are on the crystal's structure and ground state.", "r²SCAN puts the magnetic metals Cr, Fe and Co too low in energy beside many of their compounds, so one that has been made can seem unstable, most of all where that element is among its competing phases.", "r²SCAN can give a metal moments that are too large, or that the real one lacks, and can choose the wrong order."], "values": {"unscreened_plasma_energy_of_free_electrons_eV": 4.39, "least_unscreened_plasma_energy_over_polarisations_eV": 4.29, "polarisation_of_plasmon_and_onset": "none, as they are those of the mean ε", "lowest_plasmon_eV": 23.18, "interband_onset_eV": null, "reflectance_percent": {"450 nm": 44, "550 nm": 49, "633 nm": 50, "650 nm": 50}, "permittivity_at_633_nm": {"ε1": 2.8, "ε2": 18}, "interband_ε2": {"0.5 eV": 45, "0.75 eV": 38, "1 eV": 35, "1.25 eV": 32, "1.5 eV": 26, "2 eV": 18, "3 eV": 15, "5 eV": 11}, "colour_CIELAB": {"L*": 75, "a*": 0, "b*": 5, "C*": 5}, "sunlight_absorbed_by_an_opaque_piece_percent": 45, "daylight_through_a_10_nm_film_percent": 26, "width_of_hyperbolic_range_eV": 0.0, "absorption_of_a_small_sphere_in_water_um2_per_um3": {"400 to 700 nm": 14, "700 to 1350 nm": 5.2}, "mean_interband_ε2_from_800_to_2500_nm": 35}, "structure": {"cell": {"a": 3.243, "b": 4.761, "c": 7.241}, "sites": [["Ta", "4i", 0, 0, 0.29], ["Fe", "2b", 0, 0.5, 0.5], ["B", "4g", 0, 0.3081, 0]], "relaxed_in": "r²SCAN", "starting_structure": "a calculated one from the Alexandria database"}, "ground_state": {"method": "r²SCAN", "program": "dft", "energy_above_hull_meV_per_atom": 60, "magnetic_order": "ferromagnetic"}, "notes_on_the_results": {"notes": ["The free electrons' plasma energy is 4.39 eV (4.6 along a, 4.3 along b and 4.3 along c). The mean ε₁ first rises through zero at 1.03 eV, but with an ε₂ of 37 that is too damped to count as a plasmon. The lowest zero that is sharp, or has little loss, is the plasmon at 23.18 eV.", "The mean ε₂ of the transitions between bands is already over 1 at 0.3 eV, the lowest energy that is looked at, so no onset is given. A clear window, in which it stays under 1 just above the plasmon, is looked for only where the plasmon lies under 5 eV.", "The absorption of a small sphere of it in water has no strong, clear peak between 0.5 and 5 eV, but rises to 42 μm² per μm³ by 5 eV. The sphere's plasmon needs ε₁ near −3.5 and a small ε₂.", "From 5.32 eV to 8 eV, the highest that is looked at, ε₁ is negative for one polarisation and positive for another, and that is the widest of several such stretches. But to count as hyperbolic it has to be larger in size than ε₂ in both, and no such range is 0.05 eV wide. Within that stretch it comes nearest at 7.37 eV, where ε is 0.84 + 7.8i along a, −1.3 + 7.9i along b and 1.3 + 7.8i along c.", "The remaining notes are on the crystal's structure and ground state.", "The crystal lies 60 meV per atom above another structure of this formula, in space group P4/mbm."]}, "run_times": {"this_property": ["r²SCAN single point with independent-particle optics (5 atoms, 1,920 k-points, 480-point k-mesh for the optics, 61 bands, k·p interpolation between the k-points, spin-polarised): 2.8 min on 4 vCPUs (Intel Xeon)."]}}